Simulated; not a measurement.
{"formula": "Sr8Bi5As", "space_group": "I-4", "property": "relaxed structure and formation energy", "method": {"name": "r²SCAN+rVV10", "program": "our DFT code"}, "notes": ["A learned potential took the relaxation's first steps, and DFT finished it. No distortion of lower symmetry was looked for, except any that an order of spins or orbitals brings, so the crystal may be unstable against one.", "The hull is built from a list of measured and predicted phases of these elements, in the same method. Most of those were relaxed by a learned potential and then loosely by DFT, which in a few left the potential's cell as it was.", "Without spin–orbit coupling, which lowers free atoms of Tl, Pb, Bi and Po, the cohesive energy is too high.", "The states at the Fermi level are averaged over about 0.1 eV.", "A label such as Sr1 counts that element's sites, in the structure's order.", "The formation energy is relative to fcc Sr (ferromagnetic in r²SCAN+rVV10, unlike the real metal; the moments lower that metal by about 8 meV per Sr atom), rhombohedral Bi and grey As.", "Our list of phases has no other structure of this formula, so none was compared."], "caution": "Some of these results are doubtful; see the notes after them.", "structure": {"cell": {"a": 9.964, "c": 10.049}, "sites": [["Sr", "8g", 0.0696, 0.1912, 0.3018], ["Sr", "8g", 0.073, 0.3275, 0.9555], ["Bi", "2a", 0, 0, 0], ["Bi", "8g", 0.1223, 0.2512, 0.6289], ["As", "2c", 0, 0.5, 0.25]], "relaxed_in": "r²SCAN+rVV10", "before_relaxation": {"source": "a calculated one from the Alexandria database", "space_group": "I-4", "cell": {"a": 10.067, "c": 10.175}, "sites": [["Sr", "8g", 0.0689, 0.1929, 0.3028], ["Sr", "8g", 0.0727, 0.327, 0.955], ["Bi", "2a", 0, 0, 0], ["Bi", "8g", 0.1222, 0.2514, 0.6294], ["As", "2c", 0, 0.5, 0.25]]}}, "values": {"formation_energy_eV_per_atom": -1.126, "energy_above_hull_meV_per_atom": 35, "cohesive_energy_eV_per_atom": 3.37, "band_gap_eV": 0.0, "states_at_fermi_level_per_eV_per_atom": 0.75, "unenhanced_sommerfeld_coefficient_mJ_per_K2_per_mol_of_atoms": 1.78, "density_g_per_cm3": 6.06, "volume_Å3_per_atom": 35.63, "magnetic_order": "none", "formation_energy_with_spin_orbit_eV_per_atom": -1.144, "band_gap_with_spin_orbit_eV": 0.0, "states_at_fermi_level_with_spin_orbit_per_eV_per_atom": 0.39, "dimensions_of_bonding": 3, "is_polar": false, "nearest_neighbours_Å": {"Sr–As": 3.2, "Sr–Bi": 3.34}, "neighbours": {"Sr1": "1 As at 3.20 Å, 5 Bi at 3.34 to 3.68 Å and 2 Sr at 3.74 and 3.89 Å", "Sr2": "5 Bi at 3.35 to 3.59 Å, 1 As at 3.50 Å and 3 Sr (1 at 3.73, 1 at 3.74 and 1 at 3.89 Å)", "Bi1": "8 Sr (4 at 3.37 and 4 at 3.65 Å)", "Bi2": "8 Sr at 3.34 to 3.68 Å", "As": "8 Sr (4 at 3.20 and 4 at 3.50 Å)"}, "lowest_mixture_of_other_formulas": [{"formula": "Sr4Bi3", "space_group": "Pbam", "share_of_atoms": 0.833, "formation_energy_eV_per_atom": -1.121, "structure_is_by_analogy": true}, {"formula": "Sr4As3", "space_group": "Pbam", "share_of_atoms": 0.167, "formation_energy_eV_per_atom": -1.366, "structure_is_from": "the Materials Project"}], "energy_above_that_mixture_meV_per_atom": 35}, "notes_on_the_results": {"notes": ["The values with spin–orbit coupling rest on a further run, with no atom moved. All the others leave it out. In our tests on six compounds, our DFT code and VASP differed by 0.01 eV per atom on average in the coupling's effect on the formation energy. The coupling's change in the states at the Fermi level is only rough, above all near a band's edge, since its tetrahedra aren't corrected for the bands' curvature.", "The Sr₄Bi₃ in the mixture lies 22 meV per atom below a measured form, which is in space group I-43d (COD 4344124).", "The relaxed crystal is itself among the listed phases, one from Alexandria.", "No lower state came from starting with parallel or opposed spins.", "Its Fermi level lies about 0.6 eV below a gap of about 1.3 eV, with 2 holes between them for every 14 atoms.", "Spin–orbit coupling's change in the states at the Fermi level is so large that it may come from a sharp peak in the density of states, and is then unreliable."], "on_the_method": {"known_error": "On compounds with a large volume per atom in our tests, it missed measured formation enthalpies by 0.06 eV per atom and volumes by 1.7% on average. Its competing phases and elements may have used any of our builds. Put on one zero, their energies agreed within 0.13 meV per atom in nine of ten, but about one magnetic run in fifty ended in another state."}}, "run_times": {"relaxation_and_ground_state": ["The learned potential PET-MAD, first guess at the structure, which DFT may not use (14 atoms): 14 s on 4 vCPUs (AMD EPYC).", "Our DFT code, r²SCAN+rVV10 single point, 2 runs (14 atoms): 33 s (4×4×4 k-mesh, light settings) and 47 s (3×3×3 k-mesh, spin-polarised) on 4 vCPUs (AMD EPYC).", "Our DFT code, r²SCAN+rVV10 single point, 7 runs (spin-polarised, light settings): from 10 s to 27 s (both of those: 14 atoms, 4×4×4 k-mesh) on 16 vCPUs (AMD EPYC), summing to 2.1 min.", "Our DFT code, r²SCAN+rVV10 relaxation, 2 runs (14 atoms): 17 s (192 k-points, 2 steps) and 18 s (72 k-points, 5 steps) on 16 vCPUs (AMD EPYC).", "Our DFT code, r²SCAN+rVV10 single point with band energies (14 atoms, 96 k-points, bands at 89 k-points): 26 s on 16 vCPUs (AMD EPYC).", "Our DFT code, r²SCAN+rVV10 single point with density of states (14 atoms, 32 k-points, 256-point k-mesh for the density of states): 15 s on 16 vCPUs (AMD EPYC).", "Our DFT code, r²SCAN+rVV10+SOC single point with density of states (14 atoms, 32 k-points, 256-point k-mesh for the density of states): 48 s on 16 vCPUs (AMD EPYC).", "Together these used 73 vCPU-minutes."]}}